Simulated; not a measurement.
{"formula": "Na2TlAsCl6", "space_group": "R3", "property": "electric field gradients and quadrupole couplings", "method": {"name": "r²SCAN+rVV10", "program": "dft", "known_error": "In our tests on 74 crystals, 83 quadrupole couplings of various elements lay typically 10% from the measured ones, and within 25% four times in five, though small ones can be far off."}, "notes": ["The gradients are for atoms at rest. Vzz is the tensor's principal value of largest size. A coupling is the size of eQVzz/h, for the isotope's tabulated quadrupole moment Q (Stone, IAEA, INDC(NDS)-0833, 2021). A site's number counts its element's sites in the structure's order.", "Spin–orbit coupling is left out, which can move the gradients at and beside Tl. In our tests it moved some heavy elements' by next to nothing, and Bi's in Bi₂Se₃ by over half.", "We haven't compared a gradient at Tl with measurement, so the known error doesn't cover it.", "The remaining notes are on the crystal's structure and ground state.", "Without spin–orbit coupling, the gap in r²SCAN+rVV10 of a halide of Tl or Pb is typically about 10% too narrow.", "With spin–orbit coupling a gap in r²SCAN+rVV10 is usually too narrow, so it needn't be nearer the real one than the gap without."], "values": {"sites": {"Na1": {"Vzz_1e21_V_per_m2": 0.34, "asymmetry": 0.0, "isotope": "23Na", "quadrupole_coupling_size_MHz": 0.857, "highest_NQR_line_MHz": 0.428}, "Na2": {"Vzz_1e21_V_per_m2": 0.022, "asymmetry": 0.0, "isotope": "23Na", "quadrupole_coupling_size_MHz": 0.055, "highest_NQR_line_MHz": 0.027}, "Tl": {"Vzz_1e21_V_per_m2": 3.75, "asymmetry": 0.0}, "As": {"Vzz_1e21_V_per_m2": -0.58, "asymmetry": 0.0, "isotope": "75As", "quadrupole_coupling_size_MHz": 4.39, "highest_NQR_line_MHz": 2.19}, "Cl1": {"Vzz_1e21_V_per_m2": 12.2, "asymmetry": 0.25, "Vzz_axis": "towards a neighbouring As", "isotope": "35Cl", "quadrupole_coupling_size_MHz": 24.1, "highest_NQR_line_MHz": 12.2}, "Cl2": {"Vzz_1e21_V_per_m2": 14.1, "asymmetry": 0.09, "Vzz_axis": "towards a neighbouring As", "isotope": "35Cl", "quadrupole_coupling_size_MHz": 27.8, "highest_NQR_line_MHz": 13.9}}}, "structure": {"cell": {"a": 6.958, "c": 18.95}, "sites": [["Na", "3a", 0, 0, 0], ["Na", "3a", 0, 0, 0.4752], ["Tl", "3a", 0, 0, 0.1919], ["As", "3a", 0, 0, 0.6686], ["Cl", "9b", 0.0034, 0.311, 0.7427], ["Cl", "9b", 0.0553, 0.7532, 0.5881]], "relaxed_in": "r²SCAN+rVV10", "starting_structure": "a calculated one from the Alexandria database"}, "ground_state": {"method": "r²SCAN+rVV10", "program": "dft", "energy_above_hull_meV_per_atom": 68, "magnetic_order": "none"}, "notes_on_the_results": {"notes": ["By Löwdin's projections, Cl1's p orbital along the axis of Vzz holds 1.68 electrons, and the two across it 1.93 each on average; Cl2's p orbital along the axis of Vzz holds 1.63 electrons, and the two across it 1.91 each on average. These counts move charge from anions to cations, so they compare only between sites with like neighbours, and to about 0.03 electron. In our tests such counts followed large changes of a gradient, but not always those of about 10%."]}, "run_times": {"this_property": ["r²SCAN+rVV10 single point with electric field gradients (10 atoms, 162 k-points): 25 s on 4 vCPUs (AMD EPYC).", "r²SCAN+rVV10 single point (10 atoms, 162 k-points): 23 s on 4 vCPUs (AMD EPYC).", "Together these used 3.2 vCPU-minutes."]}}